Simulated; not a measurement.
{"formula": "TlCaMnCl6", "space_group": "P-3", "property": "Bader charges", "method": {"name": "r²SCAN+U+rVV10 (U = 1.7 eV on Mn), with Bader's analysis of the density", "program": "our DFT code", "known_error": "In our tests on over 100 crystals, our DFT code's and VASP's mean charges of an element differed by 0.01 e in the median, and by about 0.3 e at most, in perchlorates, where our DFT code's match a calculation with all the electrons."}, "notes": ["Sites are numbered by element in the order of the structure's list, and are given only where an element's atoms differ by 0.05 e or more.", "A Bader charge is not an oxidation state: in a salt it's usually smaller, and in an alloy it also counts how the atoms share the space.", "Our own script averages the atoms' charges, and gives any maximum of the density on a bond between two like atoms of a non-metal or metalloid to those atoms.", "The values leave out spin–orbit coupling.", "The remaining notes are on the crystal's structure and ground state.", "In our tests on five chlorides and bromides, the gap in r²SCAN with a U was up to 1.5 eV too narrow.", "r²SCAN+U+rVV10 can choose the wrong magnetic order, or give one to a crystal that really has none."], "caution": "The crystal's structure or ground state is in some doubt; see the notes after the results.", "structure": {"cell": {"a": 6.766, "c": 12.338}, "sites": [["Tl", "1a", 0, 0, 0], ["Tl", "1b", 0, 0, 0.5], ["Ca", "2d", "1/3", "2/3", 0.2265], ["Mn", "2d", "1/3", "2/3", 0.7489], ["Cl", "6g", 0.0087, 0.3783, 0.6509], ["Cl", "6g", 0.0337, 0.6888, 0.8848]], "relaxed_in": "r²SCAN+U+rVV10 (U = 1.7 eV on Mn)", "starting_structure": "a calculated one from the Alexandria database"}, "values": {"mean_charges_e": {"Tl": 1.09, "Ca": 1.6, "Mn": 1.46, "Cl": -0.69}, "charges_of_unlike_sites_e": {"Tl1": 1.38, "Tl2": 0.8, "Cl1": -0.73, "Cl2": -0.65}, "mean_basin_volumes_Å3": {"Tl": 25.5, "Ca": 13.3, "Mn": 11.4, "Cl": 31.9}}, "ground_state": {"method": "r²SCAN+U+rVV10", "program": "our DFT code", "energy_above_hull_meV_per_atom": 58, "magnetic_order": "antiferromagnetic"}, "notes_on_the_results": {"notes": ["The remaining notes are on the crystal's structure and ground state.", "The crystal's relaxation began in space group P-31c with 18 atoms in the primitive cell, and didn't keep that symmetry.", "Against the structure on which the magnetic orders were first compared, the lowest one's relaxation strains the crystal by up to 1.9% and shifts atoms by up to 0.29 Å."]}, "run_times": {"this_property": ["Our DFT code, r²SCAN+U+rVV10 single point with Bader charges (36 atoms, 48 k-points, spin-polarised): 4.9 min on 16 vCPUs (Intel Xeon)."]}}